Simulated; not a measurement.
{"formula": "Y2CoIr4Si3", "space_group": "P-4m2", "property": "magnetic ground state among collinear orders", "method": {"name": "r²SCAN", "program": "dft", "known_error": "On metals of V to Ni other than oxides and halides in our tests, it told rightly whether a magnet has a net moment or is an antiferromagnet in 82 of 96, made strong magnets' net moments 14% too large on average, and gave moments to 13 of 22 that have no magnetic order. Its competing phases and elements may have used any of our builds. Put on one zero, their energies agreed within 0.13 meV per atom in nine of ten, but about one magnetic run in fifty ended in another state."}, "notes": ["The moments are spins alone, and a site's is that within a sphere whose radius is about 0.4 of its atom's shortest bond.", "A label such as Ir3 counts that element's sites, in the structure's order.", "The values with spin–orbit coupling rest on a further run, with no atom moved and the spins started along c. All the others leave it out.", "The polarisation is averaged over about 0.1 eV.", "Moments that are too large can reverse the polarisation's sign, as they do in iron.", "r²SCAN puts the magnetic metals Cr, Fe and Co too low in energy beside many of their compounds, so one that has been made can seem unstable, most of all where that element is among its competing phases.", "In our tests r²SCAN made most magnetic metals' net moments too large, a few by over half. A weak moment can be several times too large, and even a large one may not be real."], "caution": "Some of these results are doubtful; see the notes after them.", "structure": {"cell": {"a": 4.088, "c": 9.892}, "sites": [["Y", "2g", 0, 0.5, 0.2478], ["Co", "1a", 0, 0, 0], ["Ir", "1c", 0.5, 0.5, 0.5], ["Ir", "1d", 0, 0, 0.5], ["Ir", "2g", 0, 0.5, 0.8681], ["Si", "1b", 0.5, 0.5, 0], ["Si", "2g", 0, 0.5, 0.6299]], "relaxed_in": "r²SCAN", "starting_structure": "a calculated one from the Alexandria database"}, "values": {"magnetic_order": "ferromagnetic", "kind_of_order_is_decided_in_this_method": false, "net_moment_μB_per_formula_unit": 1.95, "magnetisation_T": 0.14, "site_moments_μB": {"Y": -0.05, "Co": 2.02, "Ir3": 0.17}, "spin_polarisation_at_fermi_level_percent": 2, "with_spin_orbit": {"sizes_of_spin_moments_μB": {"Co": 2.01, "Ir": {"from": 0.01, "to": 0.17}}, "net_spin_moment_μB_per_formula_unit": 2.0}, "without_it_on_the_same_k_points": {"sizes_of_spin_moments_μB": {"Co": 2.02, "Ir": {"from": 0.02, "to": 0.17}}, "net_spin_moment_μB_per_formula_unit": 1.96}, "list_of_orders": [{"order": "parallel spins", "energy_meV_per_magnetic_atom": 0}, {"order": "spins opposed in none of the Co–Co pairs at 4.09 Å and all at 9.89 Å", "energy_meV_per_magnetic_atom": 3.0}, {"order": "spins opposed in 1/4 of the Co–Co pairs at 4.09 Å and none at 9.89 Å", "energy_meV_per_magnetic_atom": 45}, {"order": "spins opposed in half of the Co–Co pairs at 4.09 Å and none at 9.89 Å", "energy_meV_per_magnetic_atom": 53}, {"order": "spins opposed in all of the Co–Co pairs at 4.09 Å and none at 9.89 Å", "energy_meV_per_magnetic_atom": 102}]}, "ground_state": {"method": "r²SCAN", "program": "dft", "energy_above_hull_meV_per_atom": 26}, "notes_on_the_results": {"notes": ["By their coarse meshes of k-points, the list's energies can be several meV off.", "The magnetic order is undecided, since the lowest states are too close to rank with confidence. One of them has opposed spins and no net moment, and the values are for another.", "This is the lowest state found from eight collinear starts. The list's distances and energies, per Co, are from rougher runs with fewer k-points, on the structure relaxed from parallel spins. With the full k-points, and relaxed only where that promised a gain, the best other state lies 2.4 meV per Co higher. The list leaves out further states, from +57 up."]}}